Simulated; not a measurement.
{"formula": "Ag2CdZn3Ga2S8", "space_group": "P1", "property": "band gap", "method": {"name": "HSE06, without phonons or spin–orbit coupling, but for the values that name the coupling", "program": "dft", "known_error": "In our tests on 80 compounds of Cu or Ag, HSE06 missed the measured gap by 0.35 eV on average, and was usually too narrow."}, "values": {"band_gap_eV": 2.67, "gap_type": "direct", "valence_top_at": "Γ", "conduction_bottom_at": "Γ", "least_direct_gap_eV": 2.67, "band_gap_with_spin_orbit_eV": 2.66}, "structure": {"cell": {"a": 6.422, "b": 6.682, "c": 7.917, "alpha": 90.14, "beta": 90.05, "gamma": 89.85}, "sites": [["Ag", "1a", 0, 0, 0], ["Ag", "1a", 0.488, 0.3205, 0.5145], ["Cd", "1a", 0.9904, 0.5001, 0.2603], ["Zn", "1a", 0.4888, 0.8415, 0.2555], ["Zn", "1a", 0.4868, 0.8332, 0.7582], ["Zn", "1a", 0.9889, 0.4997, 0.7579], ["Ga", "1a", 0.4897, 0.3446, 1.0029], ["Ga", "1a", 0.985, 0.988, 0.5136], ["S", "1a", 0.3423, 0.9649, 0.5085], ["S", "1a", 0.3533, 0.5069, 0.7746], ["S", "1a", 0.3851, 0.505, 0.2426], ["S", "1a", 0.3914, 0.0132, 0.0056], ["S", "1a", 0.844, 0.3526, 0.9932], ["S", "1a", 0.8522, 0.8549, 0.2726], ["S", "1a", 0.8528, 0.8232, 0.7412], ["S", "1a", 0.8839, 0.3141, 0.5239]], "relaxed_in": "r²SCAN", "starting_structure": "a calculated one from the Materials Project"}, "ground_state": {"method": "r²SCAN", "program": "dft", "energy_above_hull_meV_per_atom": 8, "band_gap_eV": 2.0, "magnetic_order": "none"}, "notes_on_the_results": {"notes": ["The gap with spin–orbit coupling is HSE06's, less the 0.01 eV that the coupling takes from the gap in r²SCAN on this structure."]}, "run_times": {"this_property": ["HSE06 single point with band energies (16 atoms, 36 k-points, bands at 1 k-point): 3.2 min on 16 vCPUs (AMD EPYC).", "r²SCAN+SOC single point with band energies (16 atoms, 36 k-points, with a search for the band edges): 9.3 min on 16 vCPUs (AMD EPYC).", "Together these used 3.3 vCPU-hours.", "Of these, the runs added for a study of the band edges with spin–orbit coupling used 2.5 vCPU-hours."]}}